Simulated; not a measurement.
{"material": "monolayer BiOI on Pd(100)", "family": "contacts to monolayer semiconductors", "design": {"channel": "BiOI", "contact": "Pd", "face": "(100)"}, "system": "monolayer BiOI on Pd(100)", "channel": "BiOI", "contact": "Pd", "contact_structure": "fcc", "contact_face": "(100)", "method": "One unstrained sheet on a slab of the contact, relaxed in r²SCAN+rVV10 by our DFT code, with 0.1 eV of Gaussian smearing, from a structure that the learned potential PET-MAD had chosen and relaxed. The Fermi level and the electrostatic potential are from r²SCAN+rVV10 single points in our DFT code. The work of separation is from r²SCAN+rVV10 single points on the whole and its two parts, in our DFT code. The free sheet's HSE06 band edges, from our DFT code, with spin–orbit shifts from HSE06 runs with and without the coupling in our DFT code, are placed by the electrostatic potential at the sheet's innermost atoms. The values are the cells' weighted mean. The check against measurements used spin–orbit shifts from r²SCAN+rVV10 in VASP, and wasn't repeated with the shifts that are used here.", "check_against_measurements": {"summary": "Against published spectra of 18 monolayers on clean conductors (such as those of Bruix et al.), hole barriers were 0.20 eV off (root mean square, and 0.64 at worst), and the change from one channel to another 0.13 eV off, while three monolayer transistors' electron barriers (Xing et al. and Liu et al.) were 0.16 to 0.63 eV under the calculated ones. The change from one contact to another is much less sure: in those spectra it was 0.23 eV off, no better than predicting no change (0.20), and in devices, mostly of thicker flakes that were calculated as one sheet, it was 0.34 eV off against 0.42, a gain that rests on one laboratory's series, with only 5 of 14 large calculated changes measured at half their size or more. One more measured contact gave no result, as its relaxation didn't settle. A later comparison, with one spectrum each of MoSSe, WSSe, PtTe₂, phosphorene, arsenene and PbI₂ (such as that of Sakano et al.), was worse: their hole barriers were 0.38 eV off (0.73 for phosphorene), and a change of channel 0.41 eV, against 0.73 for predicting none. Beyond those, only the dichalcogenides of Mo and W, PtSe₂, InSe and GaSe were compared. The other properties, the metallic compounds and most of the other contacts weren't.", "properties": {"electron barrier": {"bar": "missed, with an error of 0.23 eV in a change of contact in spectra, against 0.20 for predicting no change, though it met the bar in devices and, over all the spectra, for a change of channel", "least_change_taken_as_resolved": "0.45 eV"}, "hole barrier": {"bar": "missed, with an error of 0.23 eV in a change of contact in spectra, against 0.20 for predicting no change, though it met the bar in devices and, over all the spectra, for a change of channel", "least_change_taken_as_resolved": "0.45 eV"}}, "failed": {"a barrier's change between two contacts, against spectra": "an error in a change of 0.23 eV, against a bar of 0.40 and 0.20 for predicting no change, though it beat that against devices"}}, "limits": "This is an ideal, clean and static contact to an undoped sheet, unlike a metal that is evaporated straight onto one. The free sheet's edges are moved rigidly, which leaves out the contact's screening of the gap and the mixing of their states. Barriers read from transistors can be far lower. Only pure Fe, Co and Ni have spin, and no charge density wave is looked for, though a contact's free top layer can relax into one. The sheet can shift one thin slab's work function by up to about 0.3 eV.", "caution": "Some of these results are doubtful; see the notes after them.", "definitions": "The electron barrier is the sheet's conduction edge less the Fermi level, and the hole barrier the Fermi level less its valence edge. The spacing is between the two facing planes of atoms. The work of separation parts the two without letting either relax.", "free_sheet": {"structure": "matlockite type", "lattice_A": [3.984, 3.984], "ionisation_energy_eV": 6.767, "electron_affinity_eV": 4.824}, "values": {"electron_barrier_eV": -0.344, "hole_barrier_eV": 2.287, "work_function_of_slab_underside_eV": 5.124, "vacuum_level_change_on_adding_sheet_eV": -0.615, "rigid_work_of_separation_J_per_m2": 1.093, "spacing_between_outer_planes_A": 2.281}, "cells": [{"contact_thickness": "5 planes", "contact_strains": [0.0245, 0.0245], "area_A2": 15.88, "weight": 0.5, "values": {"electron_barrier_eV": -0.342, "hole_barrier_eV": 2.285, "work_function_of_slab_underside_eV": 5.132, "vacuum_level_change_on_adding_sheet_eV": -0.62, "rigid_work_of_separation_J_per_m2": 1.105, "spacing_between_outer_planes_A": 2.282}, "largest_force_eV_per_A": 0.019, "structure_from_learned_potential": {"cell_A": [[3.984, 0.0, 0.0], [0.0, 3.984, 0.0], [0.0, 0.0, 30.145]], "symbols": ["Bi", "I", "Bi", "O", "O", "I", "Pd", "Pd", "Pd", "Pd", "Pd", "Pd", "Pd", "Pd", "Pd", "Pd"], "positions_A": [[0.914, 1.086, 21.273], [2.916, 3.078, 23.145], [2.904, 3.077, 18.83], [0.917, 3.076, 20.028], [2.909, 1.083, 20.026], [0.919, 1.081, 16.853], [2.021, 2.009, 14.529], [-0.017, -0.027, 14.528], [0.0, 1.992, 12.622], [1.992, 0.0, 12.622], [1.992, 1.992, 10.742], [0.0, 0.0, 10.742], [0.0, 1.992, 8.861], [1.992, 0.0, 8.861], [1.992, 1.992, 7.0], [0.0, 0.0, 7.0]]}, "structure_after_dft": {"cell_A": [[3.984, 0.0, 0.0], [0.0, 3.984, 0.0], [0.0, 0.0, 30.145]], "symbols": ["Bi", "I", "Bi", "O", "O", "I", "Pd", "Pd", "Pd", "Pd", "Pd", "Pd", "Pd", "Pd", "Pd", "Pd"], "positions_A": [[0.92, 1.079, 21.162], [2.912, 3.071, 23.004], [2.909, 3.073, 18.718], [0.921, 3.071, 19.93], [2.912, 1.078, 19.93], [0.923, 1.071, 16.831], [2.019, 2.02, 14.549], [-0.028, -0.027, 14.549], [0.0, 1.992, 12.646], [1.992, 0.0, 12.646], [1.992, 1.992, 10.792], [0.0, 0.0, 10.792], [0.0, 1.992, 8.942], [1.992, 0.0, 8.942], [1.992, 1.992, 7.094], [0.0, 0.0, 7.094]]}}, {"contact_thickness": "6 planes", "contact_strains": [0.0245, 0.0245], "area_A2": 15.88, "weight": 0.5, "values": {"electron_barrier_eV": -0.346, "hole_barrier_eV": 2.289, "work_function_of_slab_underside_eV": 5.116, "vacuum_level_change_on_adding_sheet_eV": -0.609, "rigid_work_of_separation_J_per_m2": 1.082, "spacing_between_outer_planes_A": 2.28}, "largest_force_eV_per_A": 0.018, "structure_from_learned_potential": {"cell_A": [[3.984, 0.0, 0.0], [0.0, 3.984, 0.0], [0.0, 0.0, 32.03]], "symbols": ["Bi", "I", "Bi", "O", "O", "I", "Pd", "Pd", "Pd", "Pd", "Pd", "Pd", "Pd", "Pd", "Pd", "Pd", "Pd", "Pd"], "positions_A": [[2.927, 3.06, 23.157], [4.914, 5.036, 25.03], [4.916, 5.05, 20.715], [2.927, 5.046, 21.912], [4.918, 3.054, 21.91], [2.932, 3.054, 18.738], [1.974, 1.966, 16.412], [0.027, 0.019, 16.414], [0.0, 1.992, 14.508], [1.992, 0.0, 14.508], [1.992, 1.992, 12.628], [0.0, 0.0, 12.628], [0.0, 1.992, 10.74], [1.992, 0.0, 10.74], [1.992, 1.992, 8.861], [0.0, 0.0, 8.861], [0.0, 1.992, 7.0], [1.992, 0.0, 7.0]]}, "structure_after_dft": {"cell_A": [[3.984, 0.0, 0.0], [0.0, 3.984, 0.0], [0.0, 0.0, 32.03]], "symbols": ["Bi", "I", "Bi", "O", "O", "I", "Pd", "Pd", "Pd", "Pd", "Pd", "Pd", "Pd", "Pd", "Pd", "Pd", "Pd", "Pd"], "positions_A": [[2.931, 3.048, 23.037], [4.925, 5.043, 24.879], [4.921, 5.042, 20.593], [2.933, 5.04, 21.805], [4.924, 3.047, 21.804], [2.935, 3.041, 18.704], [1.966, 1.966, 16.424], [0.026, 0.026, 16.424], [0.0, 1.992, 14.518], [1.992, 0.0, 14.518], [1.992, 1.992, 12.656], [0.0, 0.0, 12.656], [0.0, 1.992, 10.803], [1.992, 0.0, 10.803], [1.992, 1.992, 8.952], [0.0, 0.0, 8.952], [0.0, 1.992, 7.099], [1.992, 0.0, 7.099]]}}], "notes_on_the_results": {"notes": ["in the slab's own method the sheet's conduction edge lies at −0.19 eV from the Fermi level, so with 0.1 eV of smearing electrons enter that band and hold the Fermi level there; the electron barrier uses HSE06's edge with its spin–orbit shift, which lies at −0.16 eV from that one", "a negative electron barrier means that there is none, and its size is overstated, by up to 0.16 eV, since in the slab's own method, which has no spin–orbit coupling, that band begins to fill so much later", "the sheet is chemically bound, by over 1 J/m², so mixed states may lie in its gap, and the barriers only say where the free sheet's edges would lie"]}, "run_times": ["starting structure from the learned potential PET-MAD, 2 runs (16 to 18 atoms): 21 to 31 s each on 16 vCPUs (AMD EPYC).", "r²SCAN+rVV10 relaxation in our DFT code, 2 runs (16 to 18 atoms): 48 to 125 s each on 16 vCPUs (AMD EPYC, Intel Xeon).", "r²SCAN+rVV10 single point in our DFT code, 2 runs (16 to 18 atoms): 51 to 88 s each on 16 vCPUs (AMD EPYC, Intel Xeon).", "r²SCAN+rVV10 single points on the whole and its two parts in our DFT code, 2 runs (16 to 18 atoms): 33 to 143 s each on 16 vCPUs (AMD EPYC).", "HSE06 run on the free sheet of BiOI for its spin–orbit shifts, without the coupling, started from r²SCAN, in our DFT code (6 atoms): 30 s on 16 vCPUs (Intel Xeon).", "HSE06 run on the free sheet of BiOI for its spin–orbit shifts, with the coupling, started from r²SCAN, in our DFT code (6 atoms): 369 s on 16 vCPUs (Intel Xeon)."]}